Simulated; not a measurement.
{"formula": "KMo3S3", "space_group": "P6_3/m", "property": "electric field gradients and quadrupole couplings", "method": {"name": "r²SCAN+rVV10", "program": "dft", "known_error": "These runs use's own PAW data, which differ from the ground state's."}, "notes": ["The gradients are for atoms at rest. Vzz is the tensor's principal value of largest size. A coupling is the size of eQVzz/h, for the isotope's tabulated quadrupole moment Q (Stone, IAEA, INDC(NDS)-0833, 2021)."], "caution": "Some of these results are doubtful; see the notes after them.", "values": {"sites": {"K": {"Vzz_1e21_V_per_m2": 0.51, "asymmetry": 0.0, "Vzz_axis": "along c", "isotope": "39K", "quadrupole_coupling_size_MHz": 0.742, "highest_NQR_line_MHz": 0.371}, "Mo": {"Vzz_1e21_V_per_m2": 6.91, "asymmetry": 0.81, "isotope": "95Mo", "quadrupole_coupling_size_MHz": 3.68, "highest_NQR_line_MHz": 1.0}, "S": {"Vzz_1e21_V_per_m2": -2.79, "asymmetry": 0.08, "isotope": "33S", "quadrupole_coupling_size_MHz": 4.68, "highest_NQR_line_MHz": 2.34}}}, "structure": {"cell": {"a": 8.71, "c": 4.409}, "sites": [["K", "2c", "1/3", "2/3", 0.25], ["Mo", "6h", 0.1559, -0.0327, 0.25], ["S", "6h", -0.0643, 0.6418, 0.25]], "relaxed_in": "r²SCAN+rVV10", "starting_structure": "a calculated one from the Materials Project"}, "ground_state": {"method": "r²SCAN+rVV10", "program": "dft", "energy_above_hull_meV_per_atom": 0, "magnetic_order": "none"}, "notes_on_the_results": {"notes": ["At Mo and S, a coarser mesh of k-points may change the gradient by up to a quarter, or by 0.04 × 10²¹ V/m² where it is small.", "Where the asymmetry is near 1, Vzz's sign and axis say little.", "The remaining notes are on the crystal's structure and ground state.", "The crystal's relaxation moved far from the starting structure.", "The ground state's bands, in r²SCAN+rVV10, touch or overlap only slightly, and that functional can close a real gap."]}, "run_times": {"this_property": ["r²SCAN+rVV10 single point with electric field gradients (14 atoms, 960 k-points): 57 s on 4 vCPUs (Intel Xeon).", "r²SCAN+rVV10 single point with electric field gradients on a coarser k-mesh as a check (14 atoms, 396 k-points): 22 s on 4 vCPUs (Intel Xeon).", "Together these used 5.3 vCPU-minutes."]}}